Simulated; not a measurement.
{"formula": "MgZn7O8", "space_group": "P3m1", "property": "second-order optical susceptibility", "method": {"name": "r²SCAN perturbation theory to third order, for the electrons at low frequency with the ions held", "program": "The DFT code, with our own scripts for the figures over directions", "known_error": "In our tests on 17 crystals with gaps over 1.5 eV in r²SCAN, a main entry was typically 15% from the one measured with infrared light and at worst 3 times it, in NaNO₂, and small entries were far rougher."}, "notes": ["The response has local fields but no excitons, and keeps r²SCAN's own gap, which is about 1.5 eV on its k-mesh, though a mesh can miss the band edges.", "d is half of χ⁽²⁾, in Voigt's notation with x along a and z along c. Symmetry, and Kleinman's at low frequency, gives the entries that aren't listed, and all change sign in the inverted crystal.", "A powder's d is Kurtz and Perry's root mean square over orientations, which ignores phase matching. The largest d is a size, without its sign.", "Miller's ratio is the powder's d over the cube of the mean linear susceptibility.", "r²SCAN can make the gap of an oxide of Zn far too narrow and the electrons' response too large, as in our tests it made ZnO's d₃₃ three times what Zu et al. (arXiv:2304.14532) measured.", "The remaining notes are on the crystal's structure and ground state.", "The gap of an oxide of Zn, Cd, In or tetravalent Sn in r²SCAN is often half the real one."], "values": {"powder_d_pm_per_V": 7.39, "largest_d_with_pump_and_harmonic_polarised_alike_pm_per_V": 15.7, "light_polarised_for_that_d": "along c", "d_pm_per_V": {"d33": -15.7, "d31": 5.78, "d22": -0.93}, "refractive_indices_for_light_polarised": {"across c": 2.01, "along c": 2.023}, "miller_ratio_pm_per_V": 0.259}, "structure": {"cell": {"a": 6.478, "c": 5.199}, "sites": [["Mg", "1a", 0, 0, 0], ["Zn", "1b", "1/3", "2/3", 0.4987], ["Zn", "3d", 0.5007, 0.4993, 0.998], ["Zn", "3d", 0.8332, 0.1668, 0.5005], ["O", "1a", 0, 0, 0.3792], ["O", "1b", "1/3", "2/3", 0.8799], ["O", "3d", 0.5001, 0.4999, 0.3796], ["O", "3d", 0.8342, 0.1658, 0.8809]], "relaxed_in": "r²SCAN", "starting_structure": "a calculated one from the Materials Project"}, "ground_state": {"method": "r²SCAN", "program": "dft", "energy_above_hull_meV_per_atom": 12, "magnetic_order": "none"}, "run_times": {"this_property": ["r²SCAN DFPT Raman tensors and χ⁽²⁾ with their ground state (16 atoms, 80 k-points, 252-point k-mesh for the density and further k-points of its own for the field's response): 4.6 min on 16 vCPUs (AMD EPYC)."]}}